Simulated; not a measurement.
{"material": "amorphous Y₀.₇Ti₀.₃O₁.₆₅ on 4H-SiC", "family": "amorphous insulators on GaN and silicon carbide", "design": {"channel": "4H-SiC", "host": "Y", "guest": "Ti", "share": 0.3, "nitrogen": 0}, "what": "one cell of amorphous Y₀.₇Ti₀.₃O₁.₆₅", "formula": "Ti11Y26O61", "method": "Quenched from the melt with the learned potential PET-MAD, which also gave the vibrations, and relaxed with its cell in r²SCAN (our DFT code). The gap with vibrations is from one snapshot, so its difference from the gap at rest is noisy. A gap is at Γ. It passes over one filled level for every 20 anions, and up to as many empty ones that are spread over fewer than ten atoms. The optical permittivity is from r²SCAN in VASP.", "check_against_measurements": {"summary": "Barriers for holes were compared with 18 photoemission values from three groups, mostly of simple oxides on GaN. A change of insulator within one group's values was 0.63 eV off, against 1.03 eV for predicting no change, but among the metal oxides alone it was hardly better than predicting no change. Barriers for electrons failed the same check (1.6 eV off, no better than no change), and oxynitrides, the interface's own dipole and the other properties are unchecked.", "properties": {"barrier for holes": {"bar": "missed, with an error in a change of 0.63 eV, where 0.5 was allowed and predicting no change gives 1.03", "least_change_taken_as_resolved": "0.65 eV"}}, "failed": {"barrier for electrons": "an error in a change of 1.63 eV, against a bar of 0.50 and 1.60 for predicting no change"}}, "caveats": ["The hybrid's gaps of these glasses can miss those of real films by about 2 eV either way. Silica's is 9.9 eV against a measured 8.9 (Afanas'ev and Stesmans, 2000), and MgO's barriers on GaN are 2.3 eV for holes and 0.1 for electrons, against a measured 1.2 and 2.8 (Supardan and colleagues, 2019)."], "caution": "Some of these results are doubtful; see the notes after them.", "quench_ps": 13.8, "partly_crystallised": false, "density_g_cm3": 4.683, "optical_permittivity_zz": 4.122, "gap_ev": {"r2scan": 3.708, "hse06": 4.931, "dielectric_dependent_pbe0": 5.627, "dielectric_dependent_pbe0_with_vibrations": 5.389}, "cations": {"Ti": {"anions_around": 5.636, "median_bond_angstrom": 1.958}, "Y": {"anions_around": 6.538, "median_bond_angstrom": 2.304}}, "largest_force_left_ev_angstrom": 0.044, "structure_from_learned_potential": {"lattice_angstrom": [[11.083, 0.0, 0.0], [0.0, 11.083, 0.0], [0.0, 0.0, 11.083]], "sites_fractional": [["O", 0.6533, 0.0677, 0.1847], ["Ti", 0.3781, 0.2567, 0.458], ["Y", 0.9014, 0.0191, 0.3925], ["Y", 0.004, 0.7584, 0.1937], ["O", 0.9065, 0.7125, 0.4412], ["O", 0.4325, 0.1891, 0.6118], ["Y", 0.0816, 0.9205, 0.6612], ["Ti", 0.7931, 0.9593, 0.1286], ["Ti", 0.6139, 0.5313, 0.5166], ["Y", 0.6339, 0.1867, 0.5774], ["O", 0.2054, 0.6024, 0.4847], ["O", 0.5119, 0.9734, 0.51], ["Y", 0.5081, 0.018, 0.3156], ["Y", 0.4955, 0.4846, 0.2578], ["O", 0.4252, 0.6719, 0.9683], ["O", 0.8751, 0.3938, 0.9065], ["O", 0.3987, 0.6721, 0.2252], ["O", 0.2596, 0.2987, 0.927], ["Y", 0.2649, 0.7505, 0.3669], ["O", 0.6839, 0.8501, 0.0614], ["Y", 0.8804, 0.1712, 0.8443], ["Ti", 0.1762, 0.0338, 0.3212], ["O", 0.6713, 0.5041, 0.3611], ["O", 0.8726, 0.6217, 0.1784], ["O", 0.0625, 0.1508, 0.3482], ["Y", 0.7916, 0.8523, 0.8728], ["O", 0.6218, 0.6193, 0.1458], ["O", 0.8697, 0.3349, 0.1745], ["O", 0.9311, 0.8878, 0.0536], ["Y", 0.3367, 0.1659, 0.8036], ["O", 0.0317, 0.2686, 0.7432], ["O", 0.9652, 0.987, 0.8159], ["Y", 0.0867, 0.2244, 0.5644], ["O", 0.7625, 0.8542, 0.6669], ["O", 0.1176, 0.5352, 0.7327], ["O", 0.7611, 0.0449, 0.9579], ["Y", 0.738, 0.6945, 0.3058], ["O", 0.8331, 0.8727, 0.2683], ["O", 0.0915, 0.8945, 0.3368], ["O", 0.1513, 0.8138, 0.8351], ["Y", 0.0237, 0.5606, 0.5576], ["Y", 0.3221, 0.5317, 0.6373], ["O", 0.0301, 0.3912, 0.4635], ["O", 0.1738, 0.074, 0.1578], ["O", 0.2648, 0.35, 0.5421], ["Ti", 0.0528, 0.674, 0.8278], ["O", 0.7397, 0.2356, 0.7341], ["O", 0.671, 0.7101, 0.4958], ["Ti", 0.3551, 0.0088, 0.5815], ["O", 0.6147, 0.366, 0.1333], ["O", 0.8812, 0.1001, 0.2053], ["Y", 0.5675, 0.0529, 0.0056], ["O", 0.9939, 0.7397, 0.6612], ["O", 0.4245, 0.9676, 0.731], ["O", 0.3002, 0.1108, 0.4258], ["O", 0.6112, 0.6009, 0.6832], ["O", 0.4261, 0.4808, 0.8002], ["O", 0.0137, 0.1857, 0.0049], ["Y", 0.081, 0.3888, 0.888], ["O", 0.109, 0.5826, 0.9616], ["O", 0.8347, 0.5587, 0.6226], ["O", 0.2168, 0.082, 0.664], ["O", 0.3262, 0.9283, 0.2781], ["O", 0.2807, 0.0222, 0.9402], ["Y", 0.1686, 0.4455, 0.3429], ["Y", 0.7812, 0.4881, 0.0663], ["Y", 0.2861, 0.2599, 0.1219], ["Y", 0.5641, 0.8158, 0.6368], ["O", 0.7569, 0.14, 0.4316], ["Ti", 0.8254, 0.7213, 0.5834], ["Y", 0.7469, 0.436, 0.7512], ["O", 0.3997, 0.705, 0.7131], ["Ti", 0.9903, 0.2267, 0.1645], ["O", 0.5041, 0.2017, 0.9008], ["Ti", 0.5266, 0.6224, 0.8271], ["O", 0.6406, 0.5127, 0.9082], ["Ti", 0.531, 0.7543, 0.1324], ["O", 0.3672, 0.4465, 0.1004], ["O", 0.1526, 0.6307, 0.247], ["Y", 0.4929, 0.3857, 0.9613], ["O", 0.3386, 0.3443, 0.3119], ["O", 0.2003, 0.8341, 0.0813], ["O", 0.117, 0.3399, 0.1779], ["O", 0.4146, 0.1048, 0.1441], ["O", 0.9878, 0.051, 0.56], ["O", 0.449, 0.8903, 0.0439], ["Y", 0.0824, 0.9816, 0.9707], ["O", 0.9006, 0.6877, 0.879], ["O", 0.5328, 0.225, 0.3876], ["O", 0.5907, 0.7896, 0.8349], ["Y", 0.2662, 0.6173, 0.0766], ["Y", 0.7139, 0.2423, 0.2648], ["Ti", 0.3123, 0.9624, 0.1096], ["O", 0.2636, 0.8805, 0.5358], ["O", 0.5726, 0.8283, 0.2707], ["O", 0.4561, 0.5329, 0.4739], ["O", 0.6368, 0.3841, 0.5816], ["Y", 0.354, 0.8343, 0.8619]]}, "structure_after_r2scan": {"lattice_angstrom": [[11.154, -0.02, -0.011], [-0.02, 10.671, -0.146], [-0.011, -0.146, 11.366]], "sites_fractional": [["O", 0.6596, 0.0747, 0.1912], ["Ti", 0.3874, 0.2803, 0.4594], ["Y", 0.9132, 0.0138, 0.3931], ["Y", 0.0062, 0.7573, 0.1845], ["O", 0.9022, 0.7261, 0.4511], ["O", 0.4357, 0.2049, 0.608], ["Y", 0.0826, 0.9301, 0.6668], ["Ti", 0.795, 0.9629, 0.1319], ["Ti", 0.6183, 0.5159, 0.5154], ["Y", 0.6372, 0.1749, 0.5735], ["O", 0.2094, 0.6019, 0.4827], ["O", 0.5166, 0.9802, 0.5143], ["Y", 0.5081, 0.0307, 0.3211], ["Y", 0.4936, 0.4712, 0.255], ["O", 0.4118, 0.6517, 0.9499], ["O", 0.867, 0.3906, 0.9072], ["O", 0.4009, 0.6693, 0.2261], ["O", 0.2501, 0.3017, 0.9217], ["Y", 0.2599, 0.7506, 0.3626], ["O", 0.6832, 0.8527, 0.0643], ["Y", 0.8701, 0.1709, 0.8436], ["Ti", 0.1879, 0.037, 0.3245], ["O", 0.6691, 0.4963, 0.3579], ["O", 0.8712, 0.6193, 0.1807], ["O", 0.0792, 0.1476, 0.3743], ["Y", 0.7886, 0.8522, 0.8788], ["O", 0.6227, 0.6177, 0.151], ["O", 0.8636, 0.3419, 0.1651], ["O", 0.9311, 0.89, 0.0519], ["Y", 0.3433, 0.1716, 0.8015], ["O", 0.0112, 0.2759, 0.739], ["O", 0.9628, 0.9851, 0.8204], ["Y", 0.0777, 0.232, 0.5672], ["O", 0.7523, 0.857, 0.6797], ["O", 0.1188, 0.5382, 0.7291], ["O", 0.7614, 0.0503, 0.9667], ["Y", 0.7425, 0.6926, 0.313], ["O", 0.8397, 0.8703, 0.2625], ["O", 0.0981, 0.8915, 0.3315], ["O", 0.1552, 0.82, 0.8339], ["Y", 0.0259, 0.5736, 0.5559], ["Y", 0.3175, 0.5236, 0.6384], ["O", 0.0181, 0.3974, 0.4624], ["O", 0.175, 0.0733, 0.1639], ["O", 0.2503, 0.3487, 0.5328], ["Ti", 0.0541, 0.6773, 0.8256], ["O", 0.7227, 0.227, 0.7394], ["O", 0.668, 0.7049, 0.5002], ["Ti", 0.3539, 0.0204, 0.5745], ["O", 0.6136, 0.3625, 0.1296], ["O", 0.8954, 0.1049, 0.2133], ["Y", 0.5688, 0.0561, 0.0192], ["O", 0.9932, 0.748, 0.6668], ["O", 0.4172, 0.9722, 0.7254], ["O", 0.3231, 0.1126, 0.4207], ["O", 0.6099, 0.5888, 0.6786], ["O", 0.43, 0.4609, 0.7863], ["O", 0.0147, 0.1897, 0.9945], ["Y", 0.0737, 0.3884, 0.8845], ["O", 0.1085, 0.5866, 0.9582], ["O", 0.8401, 0.5641, 0.6282], ["O", 0.2175, 0.0962, 0.6595], ["O", 0.3329, 0.9238, 0.2734], ["O", 0.2838, 0.0257, 0.9472], ["Y", 0.1628, 0.4371, 0.3454], ["Y", 0.7743, 0.4907, 0.0619], ["Y", 0.2811, 0.2539, 0.1104], ["Y", 0.5587, 0.82, 0.639], ["O", 0.7568, 0.1275, 0.4271], ["Ti", 0.8201, 0.727, 0.5899], ["Y", 0.7496, 0.4356, 0.7502], ["O", 0.3996, 0.7014, 0.7058], ["Ti", 0.9836, 0.2337, 0.148], ["O", 0.4976, 0.2005, 0.9135], ["Ti", 0.523, 0.6176, 0.8189], ["O", 0.6399, 0.5184, 0.9032], ["Ti", 0.5336, 0.7566, 0.1471], ["O", 0.3673, 0.4409, 0.1013], ["O", 0.1519, 0.6241, 0.2449], ["Y", 0.4915, 0.3942, 0.9616], ["O", 0.3345, 0.3399, 0.3077], ["O", 0.1981, 0.8288, 0.0802], ["O", 0.1143, 0.3366, 0.1777], ["O", 0.4164, 0.1056, 0.1486], ["O", 0.9775, 0.0494, 0.5673], ["O", 0.4486, 0.8802, 0.0469], ["Y", 0.0838, 0.9812, 0.9695], ["O", 0.9012, 0.6852, 0.8754], ["O", 0.5409, 0.237, 0.3858], ["O", 0.5789, 0.7912, 0.8352], ["Y", 0.2643, 0.6143, 0.0761], ["Y", 0.721, 0.2548, 0.2779], ["Ti", 0.313, 0.9583, 0.1116], ["O", 0.2622, 0.8884, 0.5261], ["O", 0.5819, 0.8325, 0.2792], ["O", 0.459, 0.4759, 0.4854], ["O", 0.6796, 0.3754, 0.5669], ["Y", 0.3584, 0.8351, 0.8609]]}, "notes_on_the_results": {"known_limit": "Against 12 measured cases on GaN and SiC, ten of this method's conduction edges were within about 0.8 eV, as often high as low. MgO's was about 3 eV too low, and that of an oxide of Al and Ti 1.5 eV too high. So a change in the barrier for electrons between insulators was no better than predicting none. "}, "run_times": ["r²SCAN and HSE06 on the channel's crystal in our DFT code (8 atoms): 8 s on 16 vCPUs (Intel Xeon).", "melt, quench and vibrations of the glass with PET-MAD, 6 runs (98 atoms): 1,587 to 1,662 s each on 4 vCPUs (AMD EPYC).", "r²SCAN relaxation of the glass in our DFT code, 6 runs (98 atoms): 84 to 285 s each on 16 vCPUs (AMD EPYC).", "levels of the glass in our DFT code, once with HSE06 and twice with dielectric-dependent PBE0, 6 runs (98 atoms): 215 to 351 s each on 16 vCPUs (AMD EPYC).", "melt and quench of the insulator on the channel with PET-MAD, 10 runs (278 atoms): 615 to 1,446 s each on 16 vCPUs (AMD EPYC, Intel Xeon).", "r²SCAN relaxation of the stack in our DFT code, 10 runs (374 atoms): 202 to 395 s each on 16 vCPUs (AMD EPYC)."]}